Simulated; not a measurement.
{"formula": "Ni5GeSb", "space_group": "P4/mmm", "property": "optical response and colour of a metal", "method": {"name": "r²SCAN", "program": "dft", "known_error": "In our tests on 21 metals, its reflectance near 633 nm missed the measured one by 4 percentage points in the median, but by 19 to 28 in copper, TiN and AuAl₂, and in an earlier test by 38 in VN."}, "notes": ["The spectrum is that of independent particles, without local fields or spin–orbit coupling. The free electrons' damping isn't calculated, but taken as 0.1 eV. The transitions between bands are smeared by 0.1 eV, and their lifetimes, which would smooth peaks and dips, are left out.", "A reflectance is a flat surface's at normal incidence, and the colour is that of its mirror reflection in daylight. They and ε are means over polarisations. The film is free-standing and has that mean ε, and the sunlight is AM1.5G. The sphere is far smaller than the wavelength, and a value for a range is a mean over photon energy.", "The lowest plasmon is taken as the first energy at which ε₁ rises through zero with an ε₂ under 2, or under 5 if that zero is sharp. The strongest peak of energy loss can lie far higher. Over 8 eV ε₁ often grazes zero, so the plasmon can be many eV wide, and another zero could have counted. Its energy hasn't been tested against measurement."], "structure": {"cell": {"a": 3.612, "c": 6.943}, "sites": [["Ni", "1a", 0, 0, 0], ["Ni", "4i", 0, 0.5, 0.2419], ["Ge", "1c", 0.5, 0.5, 0], ["Sb", "1b", 0, 0, 0.5]], "relaxed_in": "r²SCAN", "starting_structure": "a guess, made by putting other elements into a known structure and scaling its cell"}, "values": {"unscreened_plasma_energy_of_free_electrons_eV": 4.05, "least_unscreened_plasma_energy_over_polarisations_eV": 3.79, "polarisation_of_plasmon_and_onset": "along c", "lowest_plasmon_eV": 17.52, "interband_onset_eV": null, "reflectance_percent": {"450 nm": 50, "550 nm": 61, "633 nm": 65, "650 nm": 66}, "permittivity_at_633_nm": {"ε1": -11, "ε2": 19}, "interband_ε2": {"0.5 eV": 48, "0.75 eV": 61, "1 eV": 58, "1.25 eV": 48, "1.5 eV": 32, "2 eV": 18, "3 eV": 9.5, "5 eV": 8.3}, "plasmonic_quality_−ε1/ε2_at_633_nm": 0.57, "colour_CIELAB": {"L*": 82, "a*": 1, "b*": 10, "C*": 11}, "sunlight_absorbed_by_an_opaque_piece_percent": 36, "daylight_through_a_10_nm_film_percent": 29, "width_of_hyperbolic_range_eV": 0.0, "absorption_of_a_small_sphere_in_water_um2_per_um3": {"400 to 700 nm": 21, "700 to 1350 nm": 3.6}, "mean_interband_ε2_from_800_to_2500_nm": 52}, "ground_state": {"method": "r²SCAN", "program": "dft", "energy_above_hull_meV_per_atom": 59, "magnetic_order": "none"}, "notes_on_the_results": {"notes": ["The free electrons' plasma energy is 4.05 eV (3.8 across c and 4.5 along c). The plasmon is given for light polarised along c, where the crystal conducts best. That polarisation's ε₁ first rises through zero at 6.38 eV, but with an ε₂ of 4.4 that is too damped to count as a plasmon. With such a loss a zero counts only if its width is under a fifth of its energy, and this one's width is 1.53 eV. The lowest zero that is sharp, or has little loss, is the plasmon at 17.52 eV.", "Up to 8 eV, the mean ε₂ of the transitions between bands has local peaks of 62 at 0.8 eV, 10 at 4.6 eV and 6.6 at 7.3 eV. For light polarised along c, the ε₂ of the transitions between bands is already over 1 at 0.3 eV, the lowest energy that is looked at, so no onset is given. A clear window, in which it stays under 1 just above the plasmon, is looked for only where the plasmon lies under 5 eV.", "At 633 nm, depending on the polarisation, it reflects 62% across c and 71% along c, a contrast of 8 points by the unrounded values.", "The absorption of a small sphere of it in water has no strong, clear peak between 0.5 and 5 eV, but rises to 60 μm² per μm³ by 5 eV. The sphere's plasmon needs ε₁ near −3.5 and a small ε₂.", "From 3.32 eV to 4.65 eV, ε₁ is negative for one polarisation and positive for another, and that is the widest of several such stretches. But to count as hyperbolic it has to be larger in size than ε₂ in both, and no such range is 0.05 eV wide. Within that stretch it comes nearest at 4.00 eV, where ε is 2.4 + 8.3i across c and −2.3 + 8.8i along c."]}, "run_times": {"this_property": ["r²SCAN single point with independent-particle optics (7 atoms, 648 k-points, 324-point k-mesh for the optics, 116 bands, k·p interpolation between the k-points): 49 s on 4 vCPUs (AMD EPYC)."]}}